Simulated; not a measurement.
{"material": "amorphous Si₆₅Al₃₀Y₅ oxynitride with 55% N", "family": "silicate glasses and oxynitrides", "design": {"base": "Si", "second": "Y", "second_percent": 5, "third": "Al", "third_percent": 30, "fourth": null, "fourth_percent": 0, "nitrogen": 55}, "nominal_atomic_percent": {"Al": 12.34, "N": 32.38, "O": 26.49, "Si": 26.73, "Y": 2.06}, "method": "One cell of this glass, which learned potentials quenched from the melt and DFT then relaxed. One cell's values scatter about the glass's. Springs kept the hot anions from pairing. So fast a quench leaves more disorder than a real glass has, and the composition may really crystallise or unmix. VASP then calculated the cells in r²SCAN+rVV10 at one k-point, without spin. A learned potential proposes how the ions follow a strain or a field, and directions in which it slides are pinned. That can leave one cell's modulus a fifth too high. The moduli are Voigt's averages, an upper bound. Neighbours are counted within 1.32 times the cation's usual distance to its three nearest anions, and their means are over the cations. The mean bond length averages each kind of bond's median. The formation energy is from the elements' crystals and molecules, with no correction. The electrons' responses are plain r²SCAN's. The spectrum is of independent electrons on a finer mesh, with the empty bands raised by HSE06's shift. Tauc's line is fitted where α is 30,000 to 200,000 per cm, and no gap is given where it ends well below the cells' lowest transitions. The index is at 633 nm, from ε∞ in a finite field, with that spectrum's dispersion.", "check_against_measurements": {"summary": "Against measurements on dense films and bulk glasses of oxides and oxynitrides, this method's mean error, and its root-mean-square error in a change, were: density 1% low and 5% (45 cases); Young's modulus 18% low and 21% (29 cases); index 1% high and 3% (34 cases); dielectric constant κ 3% low and 37% (76 cases); Tauc gap 13% low and 23% (31 cases, and 1 with no value). Over amorphous materials of all sorts, they were 1% high and 2% for 50 bond lengths, and 1% high and 13% for 53 coordination numbers. No formation energy or thermal conductivity was compared.", "properties": {"density": {"bar": "met", "least_change_taken_as_resolved": "12%"}, "Young's modulus": {"bar": "missed, with an error in a change of 21% (23% among films), against a bar of 11% and 64% for predicting no change", "least_change_taken_as_resolved": "26%"}, "refractive index": {"bar": "missed, with an error in a change of 4.1% among films, against a bar of 3.5% and 19% for predicting no change", "least_change_taken_as_resolved": "7%"}, "dielectric constant κ": {"bar": "missed, with an error in a change of 37% (45% among films), against a bar of 15% and 90% for predicting no change", "least_change_taken_as_resolved": "57%"}, "Tauc gap": {"bar": "missed, with an error in a change of 23%, against a bar of 9% and 39% for predicting no change", "least_change_taken_as_resolved": "26%"}, "mean bond length": {"bar": "missed, with an error in a change of 2.7% among films, against a bar of 2% and 22% for predicting no change", "least_change_taken_as_resolved": "4%"}, "mean coordination number": {"bar": "missed, with an error in a change of 13% (15% among films), against a bar of 10% and 69% for predicting no change", "least_change_taken_as_resolved": "17%"}}}, "atoms_in_the_cell": {"Al": 13, "N": 33, "O": 27, "Si": 27, "Y": 2}, "density_g_per_cm3": 3.062, "youngs_modulus_gpa": 161.379, "mean_coordination": 4.19, "mean_bond_length_angstrom": 1.811, "formation_energy_ev_per_atom": -1.95, "bulk_modulus_gpa": 109.535, "shear_modulus_gpa": 64.323, "failures": [], "structure_from_the_learned_potential": {"cubic_cell_side_angstrom": 10.601, "positions_angstrom": {"Al": [[9.08, 4.024, 1.248], [0.041, 5.226, 6.439], [7.577, 6.333, 8.738], [1.094, 8.889, 2.438], [9.367, 9.273, 5.485], [5.554, 0.79, 2.896], [10.243, 6.059, 2.378], [4.464, 8.652, 6.897], [3.029, 2.066, 7.486], [8.72, 1.108, 1.741], [7.008, 7.001, 3.267], [2.085, 6.922, 7.835], [7.571, 1.566, 4.344]], "N": [[0.488, 9.539, 4.666], [6.831, 6.505, 7.028], [6.686, 9.969, 3.126], [8.781, 7.587, 9.573], [7.649, 7.617, 1.652], [8.529, 4.786, 8.733], [7.802, 3.227, 0.146], [0.558, 5.702, 8.286], [0.692, 1.753, 4.87], [7.794, 8.052, 4.715], [5.37, 9.695, 5.714], [4.664, 1.358, 7.289], [5.573, 1.66, 4.538], [0.32, 3.68, 9.835], [7.373, 1.883, 8.132], [9.72, 5.715, 0.552], [9.127, 5.657, 5.483], [2.29, 7.822, 1.583], [0.257, 3.497, 6.951], [9.775, 0.829, 7.213], [7.916, 0.061, 5.598], [1.526, 1.149, 7.654], [9.038, 4.807, 2.866], [5.852, 9.3, 0.396], [7.104, 1.91, 2.362], [9.305, 8.021, 6.856], [3.042, 0.44, 5.235], [2.914, 2.502, 3.21], [5.78, 3.609, 8.951], [2.805, 3.762, 8.262], [3.885, 6.096, 7.8], [1.335, 0.171, 2.486], [4.184, 0.629, 1.719]], "O": [[6.782, 5.361, 4.033], [0.047, 9.401, 8.698], [2.902, 8.495, 4.151], [3.591, 5.992, 3.421], [4.64, 7.218, 5.633], [1.928, 7.726, 9.359], [2.604, 8.67, 6.709], [2.045, 2.057, 0.646], [5.181, 1.124, 9.882], [2.818, 5.15, 0.981], [4.688, 4.679, 5.948], [8.114, 3.118, 4.884], [1.916, 5.659, 6.212], [5.32, 3.892, 1.502], [5.157, 8.616, 8.465], [2.886, 3.065, 5.846], [3.251, 9.752, 10.336], [5.406, 7.692, 3.194], [9.304, 0.731, 3.394], [0.012, 0.962, 9.98], [8.36, 10.202, 0.985], [10.2, 7.882, 1.842], [6.249, 6.546, 9.829], [1.169, 5.88, 3.049], [4.15, 7.278, 10.522], [8.003, 9.861, 8.302], [10.002, 2.409, 1.381]], "Si": [[5.675, 1.939, 8.51], [0.283, 0.38, 8.486], [9.001, 7.361, 0.651], [7.498, 3.45, 9.033], [9.196, 8.721, 8.405], [4.753, 0.691, 5.706], [2.635, 1.319, 2.006], [8.195, 6.979, 6.049], [2.378, 1.979, 4.686], [10.013, 5.189, 9.524], [8.119, 0.578, 7.331], [6.571, 2.979, 1.21], [1.105, 3.975, 8.354], [2.461, 6.173, 2.128], [0.527, 2.281, 0.154], [4.128, 7.412, 4.059], [2.788, 8.189, 0.003], [0.275, 0.499, 3.801], [3.183, 4.694, 6.796], [7.134, 9.275, 1.576], [6.793, 9.504, 4.783], [4.619, 10.517, 0.241], [0.322, 1.889, 6.547], [5.492, 7.995, 9.921], [8.295, 4.629, 4.363], [2.21, 9.498, 5.29], [5.238, 6.068, 6.717]], "Y": [[4.281, 5.002, 9.972], [4.72, 3.849, 3.744]]}}, "structure_relaxed_by_dft": {"cubic_cell_side_angstrom": 10.576, "positions_angstrom": {"Al": [[9.085, 4.012, 1.24], [0.059, 5.224, 6.418], [7.553, 6.322, 8.721], [1.081, 8.875, 2.455], [9.331, 9.23, 5.453], [5.547, 0.793, 2.882], [10.208, 6.046, 2.396], [4.446, 8.63, 6.878], [3.028, 2.06, 7.485], [8.7, 1.097, 1.723], [6.99, 6.965, 3.254], [2.084, 6.905, 7.811], [7.573, 1.54, 4.324]], "N": [[0.479, 9.514, 4.639], [6.819, 6.491, 7.014], [6.671, 9.943, 3.113], [8.771, 7.559, 9.549], [7.622, 7.586, 1.643], [8.513, 4.787, 8.7], [7.804, 3.232, 0.14], [0.559, 5.692, 8.268], [0.683, 1.76, 4.855], [7.767, 8.021, 4.7], [5.344, 9.666, 5.688], [4.658, 1.349, 7.269], [5.566, 1.655, 4.519], [0.317, 3.679, 9.821], [7.36, 1.881, 8.106], [9.705, 5.707, 0.56], [9.116, 5.633, 5.47], [2.277, 7.813, 1.591], [0.268, 3.497, 6.933], [9.755, 0.828, 7.201], [7.896, 0.041, 5.587], [1.524, 1.148, 7.634], [9.013, 4.776, 2.858], [5.831, 9.282, 0.393], [7.087, 1.901, 2.335], [9.291, 7.994, 6.836], [3.031, 0.446, 5.217], [2.901, 2.52, 3.202], [5.772, 3.607, 8.937], [2.805, 3.753, 8.251], [3.874, 6.079, 7.773], [1.33, 0.185, 2.477], [4.177, 0.642, 1.716]], "O": [[6.77, 5.332, 4.034], [0.056, 9.375, 8.684], [2.89, 8.476, 4.138], [3.585, 5.97, 3.411], [4.634, 7.2, 5.615], [1.922, 7.704, 9.333], [2.589, 8.643, 6.689], [2.052, 2.057, 0.63], [5.165, 1.133, 9.861], [2.774, 5.134, 0.983], [4.694, 4.66, 5.931], [8.111, 3.087, 4.88], [1.913, 5.653, 6.189], [5.301, 3.878, 1.485], [5.128, 8.598, 8.445], [2.89, 3.06, 5.842], [3.228, 9.738, 10.312], [5.392, 7.67, 3.177], [9.263, 0.744, 3.388], [0.008, 0.961, 9.956], [8.351, 10.16, 0.976], [10.17, 7.873, 1.852], [6.23, 6.529, 9.81], [1.155, 5.896, 3.083], [4.13, 7.261, 10.509], [7.991, 9.834, 8.286], [9.985, 2.396, 1.39]], "Si": [[5.665, 1.942, 8.487], [0.288, 0.376, 8.465], [8.983, 7.351, 0.654], [7.492, 3.448, 9.006], [9.183, 8.693, 8.383], [4.743, 0.692, 5.683], [2.628, 1.33, 2.003], [8.178, 6.949, 6.033], [2.367, 1.986, 4.673], [9.986, 5.199, 9.501], [8.101, 0.573, 7.309], [6.557, 2.967, 1.18], [1.108, 3.966, 8.342], [2.438, 6.164, 2.135], [0.527, 2.278, 0.156], [4.115, 7.394, 4.046], [2.766, 8.172, 0.01], [0.264, 0.512, 3.785], [3.179, 4.673, 6.772], [7.114, 9.242, 1.569], [6.766, 9.471, 4.764], [4.6, 10.499, 0.238], [0.316, 1.892, 6.533], [5.47, 7.979, 9.9], [8.288, 4.597, 4.358], [2.196, 9.484, 5.272], [5.23, 6.051, 6.706]], "Y": [[4.262, 4.988, 9.971], [4.713, 3.842, 3.732]]}}, "run_times": ["melt and quench on the learned potential PET-MAD-S 1.6, 6 runs (97 to 102 atoms): 6,736 to 10,661 s each on 4 vCPUs (AMD EPYC).", "r²SCAN+rVV10 relaxation in VASP, 6 runs (97 to 102 atoms): 197 to 523 s each on 16 vCPUs (AMD EPYC, Intel Xeon).", "r²SCAN response to a field in VASP, 4 runs (97 to 102 atoms): 548 to 1,116 s each on 16 vCPUs (AMD EPYC, Intel Xeon).", "r²SCAN+rVV10 force constants in VASP, 4 runs (97 to 102 atoms): 427 to 560 s each on 16 vCPUs (AMD EPYC, Intel Xeon).", "r²SCAN+rVV10 elastic constants in VASP, 6 runs (97 to 102 atoms): 579 to 969 s each on 16 vCPUs (AMD EPYC).", "HSE06 levels in VASP, 4 runs (97 to 102 atoms): 97 to 177 s each on 16 vCPUs (AMD EPYC).", "r²SCAN optical spectrum in VASP, 4 runs (97 to 102 atoms): 343 to 594 s each on 16 vCPUs (AMD EPYC, Intel Xeon)."]}